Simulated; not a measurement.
{"series": "Decomposition of MO2 in the gas", "what_changes": "the metal M", "about": "These values are gathered from the members' own records, and the series may have further members that aren't given here. A pair of members is compared in the methods that have both. The methods disagree on it if two put it in opposite orders, each by more than any stated margin, and it's otherwise too close to tell if one is within that margin. Signs are counted likewise. A percentage is null where the mean size is within the margin. Agreement between methods doesn't show that they're right.", "quantities": [{"quantity": "log10 of the forward rate per second of the first step of decomposition, or of a ceiling on it, at 300 °C", "methods_and_checks": ["Single points in Gaussian bases in the DFT code, on PBE0-D3(BJ) structures, for the single steps that a search with the learned potential OrbMol-v2 found likeliest. Saddles have transition-state theory's rates, and bonds that break without one a ceiling, from rejoining at every collision. The rates are for 10 Pa of the vapour in 100 Pa of N2, and are forward ones alone, so less is lost where the products rejoin. Surfaces, chains and routes of several steps aren't counted, and can be far faster. Against 5 measured rates of silanes' and aluminium alkyls' eliminations at high pressure, the rates were off by a mean factor of 18.1 in ωB97M-V, 19.8 in PBE0-D3(BJ) and 86.0 in r²SCAN-D4. As free-energy barriers, in ωB97M-V, 8 differences between them of over 0.2 eV (0.68 on average) were 29% off, and 100% had the right sign. So ωB97M-V missed our pass mark (tenfold, with differences under 50% off and 85% right in sign). No transition metal's rate was checked, nor the slowing at low pressure."], "members": [{"member": "MoO2", "note": "In ωB97M-V at 300 °C the fastest is MoO2 → MoO + O, which has only a ceiling. It's for single molecules, with no oligomer counted. Its own record has doubts.", "ωB97M-V": -45.7, "PBE0-D3(BJ)": -44.8, "r²SCAN-D4": -48.2, "ωB97M(2)": -48.4, "CCSD(T)": -46.8}, {"member": "RuO2", "note": "In ωB97M-V at 300 °C the fastest is RuO2 → RuO + O, which has only a ceiling. It's for single molecules, with no oligomer counted. Its own record has doubts.", "ωB97M-V": -36.8, "PBE0-D3(BJ)": -34.6, "r²SCAN-D4": -37.1, "ωB97M(2)": -41.7, "CCSD(T)": -38.4}, {"member": "RhO2", "note": "In ωB97M-V at 300 °C the fastest is RhO2 → Rh + O2, which has the rate of its saddle. It's for single molecules, with no oligomer counted. Its own record has doubts.", "ωB97M-V": -15.5, "PBE0-D3(BJ)": -17.1, "r²SCAN-D4": -24.7, "ωB97M(2)": -26.5, "CCSD(T)": -26.5}, {"member": "WO2", "note": "In ωB97M-V at 300 °C the fastest is WO2 → WO + O, which has only a ceiling. It's for single molecules, with no oligomer counted. Its own record has doubts.", "ωB97M-V": -47.5, "PBE0-D3(BJ)": -49.2, "r²SCAN-D4": -54.2, "ωB97M(2)": -50.6, "CCSD(T)": -49.9}, {"member": "IrO2", "note": "In ωB97M-V at 300 °C the fastest is IrO2 → Ir + O2, which has the rate of its saddle. It's for single molecules, with no oligomer counted. Its own record has doubts.", "ωB97M-V": -30.4, "PBE0-D3(BJ)": -30.5, "r²SCAN-D4": -34.2, "ωB97M(2)": -37.1, "CCSD(T)": -34.0}, {"member": "PtO2", "note": "In ωB97M-V at 300 °C the fastest is PtO2 → Pt + O2, which has the rate of its saddle. It's for single molecules, with no oligomer counted. Its own record has doubts.", "ωB97M-V": -20.1, "PBE0-D3(BJ)": -22.0, "r²SCAN-D4": -25.1, "ωB97M(2)": -29.6, "CCSD(T)": -25.9}], "agreement": {"margin": 0.5, "all methods": {"on_each_member's_sign": {"agree": 6, "disagree": 0}, "on_each_pair's_order": {"agree": 14, "disagree": 1}}, "PBE0-D3(BJ) against ωB97M-V": {"on_each_member's_sign": {"agree": 6, "disagree": 0}, "on_each_pair's_order": {"agree": 15, "disagree": 0}, "mean_difference": -0.367, "mean_absolute_difference_as_percent_of_the_mean_size": 4.3, "mean_absolute_difference_in_changes_between_members_as_percent_of_their_mean_size": 12.3}, "r²SCAN-D4 against ωB97M-V": {"on_each_member's_sign": {"agree": 6, "disagree": 0}, "on_each_pair's_order": {"agree": 14, "disagree": 0, "too_close_to_tell": 1}, "mean_difference": -4.58, "mean_absolute_difference_as_percent_of_the_mean_size": 14.0, "mean_absolute_difference_in_changes_between_members_as_percent_of_their_mean_size": 24.0}, "ωB97M(2) against ωB97M-V": {"on_each_member's_sign": {"agree": 6, "disagree": 0}, "on_each_pair's_order": {"agree": 15, "disagree": 0}, "mean_difference": -6.32, "mean_absolute_difference_as_percent_of_the_mean_size": 19.3, "mean_absolute_difference_in_changes_between_members_as_percent_of_their_mean_size": 25.7}, "CCSD(T) against ωB97M-V": {"on_each_member's_sign": {"agree": 6, "disagree": 0}, "on_each_pair's_order": {"agree": 14, "disagree": 1}, "mean_difference": -4.25, "mean_absolute_difference_as_percent_of_the_mean_size": 13.0, "mean_absolute_difference_in_changes_between_members_as_percent_of_their_mean_size": 26.0}}}]}